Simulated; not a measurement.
{"formula": "Sr2ZrVO6", "space_group": "P2_1/c", "property": "magnetic ordering temperature, exchange couplings and magnons", "method": {"name": "r²SCAN+U (U = 1 eV on V) fit to collinear orders' energies, with a classical Monte Carlo", "program": "The DFT code and UppASD 6.0.2", "known_error": "On oxides and fluorides with a U it was mostly too low, and came within a quarter of the measured ordering temperature for 7 of 9 in our first test but only 1 of 11 in a second, where it gave 0.1 to 2 times the measured one, and it was far too high for a ferromagnetic iodide."}, "notes": ["The couplings are from the energies of collinear orders, with the relaxed crystal held. 17 runs were made, in cells of up to 40 atoms. The k-meshes have 36 to 72 points.", "The Curie–Weiss temperature is much rougher than an ordering temperature, and can have the wrong sign where couplings compete.", "A coupling's neighbours are the number of such pairs that an atom of its first site has, on average.", "With the same couplings, quantum spins S would have mean-field and Curie–Weiss temperatures (S + 1)/S times as large as these classical ones.", "With a U the couplings and magnons may still be too strong. Classical spins order too low, which can hide that in the temperature.", "The remaining notes are on the crystal's structure and ground state.", "r²SCAN+U can choose the wrong magnetic order, or give one to a crystal that really has none.", "A U can give moments to a compound with one d electron that really has none, as it does the metal SrVO₃, and VO₂, whose ions really pair."], "caution": "Some of these results are doubtful; see the notes after them.", "values": {"curie_temperature_K": 22, "mean_field_temperature_K": 32, "curie_weiss_temperature_K": 32, "model_keeps_the_order": true, "magnon_bandwidth_meV": 41, "spin_wave_stiffness_meV_Å2": 60, "exchange_stiffness_pJ_per_m": 0.19, "mean_spins_with_what_they_induce_μB": {"V": 1.0}, "chief_couplings": [{"pair": "V–V", "distance_Å": 5.65, "neighbours": 4, "J_meV": 1.33}, {"pair": "V–V", "distance_Å": 5.65, "neighbours": 4, "J_meV": 1.24}, {"pair": "V–V", "distance_Å": 5.65, "neighbours": 2, "J_meV": 0.21}, {"pair": "V–V", "distance_Å": 7.95, "neighbours": 2, "J_meV": -0.59}, {"pair": "V–V", "distance_Å": 8.02, "neighbours": 2, "J_meV": -0.61}]}, "structure": {"cell": {"a": 5.639, "b": 5.61, "c": 9.804, "beta": 125.07}, "sites": [["Sr", "4e", 0.2483, 0.0119, 0.7497], ["Zr", "2a", 0, 0, 0], ["V", "2d", 0.5, 0, 0.5], ["O", "4e", 0.211, 0.2221, 0.4759], ["O", "4e", 0.2631, 0.7429, 0.4775], ["O", "4e", 0.3015, 0.0043, 0.2564]], "relaxed_in": "r²SCAN+U (U = 1 eV on V)", "starting_structure": "a calculated one from the Alexandria database"}, "ground_state": {"method": "r²SCAN+U", "program": "dft", "energy_above_hull_meV_per_atom": 21, "magnetic_order": "ferromagnetic"}, "notes_on_the_results": {"notes": ["They are fitted to E = −Σ J e·e over pairs of unit vectors, so a positive J favours parallel spins. There are 6 couplings, out to 8.0 Å, which take in those of longer bonds. Of the couplings, 1 is too small to tell from none, and taken as none. The fit has no separate term for one bond within that reach, at 7.95 Å, so its coupling is either missing or taken in by others. The fit misses the energies by 0.22 meV per spin, where those energies span 10 meV per spin. So large a misfit could hide weak couplings that matter, so the results are rough.", "All of one atom's couplings add up to: V +8.32 meV.", "In the model this order is stable against every small turn, so no spiral, canting or other order lies lower.", "The magnons are from linear spin-wave theory without anisotropy. Their stiffness is the geometric mean of three principal values that run from 44 to 88 meV Å²."]}, "run_times": {"this_property": ["r²SCAN+U single point, 17 runs (spin-polarised): from 16 s (40 atoms, 36 k-points) to 64 s (40 atoms, 40 k-points) on 16 vCPUs, summing to 9.8 min.", "UppASD, classical Heisenberg Monte Carlo temperature scan with the model's ground state and spin waves (2 spins and 14 couplings per cell, supercells of some thousands of spins): 30 s on 16 vCPUs (AMD EPYC).", "Together these used 2.7 vCPU-hours."]}}